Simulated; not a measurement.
{"material": "amorphous Hf₀.₆Sc₀.₄O₁.₅₄N₀.₁₇ on GaN", "family": "amorphous insulators on GaN and silicon carbide", "design": {"channel": "GaN", "host": "Hf", "guest": "Sc", "share": 0.4, "nitrogen": 0.1}, "what": "one periodic stack of amorphous Hf₀.₆Sc₀.₄O₁.₅₄N₀.₁₇ and GaN(0001), with two interfaces", "formula": "Ga120Hf24Sc16H18N128O69", "method": "Quenched from the melt with the learned potential PET-MAD, and partly relaxed in r²SCAN with the channel's inner planes held. The barriers use this stack's line-up, HSE06 edges for the channel, and dielectric-dependent PBE0 edges for the vibrating glass. The channel is two mirrored halves, whose backs are capped with hydrogen and face each other across a gap.", "check_against_measurements": {"summary": "Barriers for holes were compared with 18 photoemission values from three groups, mostly of simple oxides on GaN. A change of insulator within one group's values was 0.63 eV off, against 1.03 eV for predicting no change, but among the metal oxides alone it was hardly better than predicting no change. Barriers for electrons failed the same check (1.6 eV off, no better than no change), and oxynitrides, the interface's own dipole and the other properties are unchecked.", "properties": {"barrier for holes": {"bar": "missed, with an error in a change of 0.63 eV, where 0.5 was allowed and predicting no change gives 1.03", "least_change_taken_as_resolved": "0.65 eV"}}, "failed": {"barrier for electrons": "an error in a change of 1.63 eV, against a bar of 0.50 and 1.60 for predicting no change"}}, "known_limit": "Against 12 measured cases on GaN and SiC, ten of this method's conduction edges were within about 0.8 eV, as often high as low. MgO's was about 3 eV too low, and that of an oxide of Al and Ti 1.5 eV too high. So a change in the barrier for electrons between insulators was no better than predicting none.", "caveats": ["By our own rule, a cell is partly crystallised if its cations' strongest Bragg peak is over half a perfect crystal's. Glassy ones have 0.15 to 0.4 of it, and some lie between.", "The hybrid's gaps of these glasses can miss those of real films by about 2 eV either way. Silica's is 9.9 eV against a measured 8.9 (Afanas'ev and Stesmans, 2000), and MgO's barriers on GaN are 2.3 eV for holes and 0.1 for electrons, against a measured 1.2 and 2.8 (Supardan and colleagues, 2019)."], "against_photoemission": "This very pair wasn't compared. In the check's HfO₂ on GaN, the barrier for holes is 0.31 eV above the median of 2 series of measurements (whose values span 1.3 eV). Nitrogen moves the valence edge, and this design may miss by another amount.", "quench_ps": 13.8, "partly_crystallised": false, "strongest_bragg_peak_of_the_cations": 0.355, "barriers_ev": {"electrons": 1.605, "holes": 0.323}, "r2scan_gap_at_one_k_point_ev": 1.862, "largest_force_left_ev_angstrom": 0.153, "structure_from_learned_potential": {"lattice_angstrom": [[9.567, 5.524, 0.0], [-9.567, 5.524, 0.0], [0.0, 0.0, 44.876]], "sites_fractional": [["Ga", 0.0056, 0.5057, 0.6303], ["Ga", 0.1728, 0.8375, 0.6266], ["Ga", 0.0012, 0.0051, 0.6257], ["Ga", 0.1667, 0.3376, 0.6246], ["Ga", 0.3377, 0.6695, 0.6251], ["Ga", 0.3305, 0.1685, 0.6244], ["Ga", 0.4968, 0.4986, 0.6259], ["Ga", 0.6654, 0.8322, 0.6233], ["Ga", 0.5016, 0.0046, 0.6253], ["Ga", 0.6663, 0.3374, 0.6257], ["Ga", 0.8338, 0.6681, 0.6179], ["Ga", 0.8326, 0.1646, 0.6255], ["N", 0.1681, 0.6684, 0.6122], ["N", 0.3322, 0.0029, 0.6103], ["N", 0.1648, 0.1687, 0.6102], ["N", 0.3344, 0.5023, 0.6105], ["N", 0.5018, 0.8373, 0.6105], ["N", 0.4991, 0.3342, 0.6112], ["N", 0.6649, 0.6641, 0.6099], ["N", 0.8334, 0.9992, 0.6104], ["N", 0.6706, 0.1729, 0.6108], ["N", 0.8385, 0.5027, 0.6121], ["N", 0.003, 0.8367, 0.6125], ["N", 0.9973, 0.3372, 0.6126], ["Ga", 0.1664, 0.6663, 0.5683], ["Ga", 0.3335, 0.0005, 0.5673], ["Ga", 0.1667, 0.1672, 0.5672], ["Ga", 0.3333, 0.5002, 0.5673], ["Ga", 0.4996, 0.834, 0.5672], ["Ga", 0.4998, 0.3332, 0.5676], ["Ga", 0.6647, 0.6659, 0.5662], ["Ga", 0.8337, 0.0005, 0.5672], ["Ga", 0.6671, 0.1671, 0.5676], ["Ga", 0.8346, 0.4981, 0.5673], ["Ga", 0.0028, 0.8359, 0.5671], ["Ga", 0.9993, 0.3342, 0.5684], ["N", 0.0, 0.5, 0.5531], ["N", 0.1667, 0.8333, 0.5531], ["N", 0.0, 0.0, 0.5531], ["N", 0.1667, 0.3333, 0.5531], ["N", 0.3333, 0.6667, 0.5531], ["N", 0.3333, 0.1667, 0.5531], ["N", 0.5, 0.5, 0.5531], ["N", 0.6667, 0.8333, 0.5531], ["N", 0.5, 0.0, 0.5531], ["N", 0.6667, 0.3333, 0.5531], ["N", 0.8333, 0.6667, 0.5531], ["N", 0.8333, 0.1667, 0.5531], ["Ga", 0.0, 0.5, 0.5095], ["Ga", 0.1667, 0.8333, 0.5095], ["Ga", 0.0, 0.0, 0.5095], ["Ga", 0.1667, 0.3333, 0.5095], ["Ga", 0.3333, 0.6667, 0.5095], ["Ga", 0.3333, 0.1667, 0.5095], ["Ga", 0.5, 0.5, 0.5095], ["Ga", 0.6667, 0.8333, 0.5095], ["Ga", 0.5, 0.0, 0.5095], ["Ga", 0.6667, 0.3333, 0.5095], ["Ga", 0.8333, 0.6667, 0.5095], ["Ga", 0.8333, 0.1667, 0.5095], ["N", 0.1667, 0.6667, 0.4952], ["N", 0.3333, 1.0, 0.4952], ["N", 0.1667, 0.1667, 0.4952], ["N", 0.3333, 0.5, 0.4952], ["N", 0.5, 0.8333, 0.4952], ["N", 0.5, 0.3333, 0.4952], ["N", 0.6667, 0.6667, 0.4952], ["N", 0.8333, 1.0, 0.4952], ["N", 0.6667, 0.1667, 0.4952], ["N", 0.8333, 0.5, 0.4952], ["N", 0.0, 0.8333, 0.4952], ["N", 1.0, 0.3333, 0.4952], ["Ga", 0.1667, 0.6667, 0.4516], ["Ga", 0.3333, 1.0, 0.4516], ["Ga", 0.1667, 0.1667, 0.4516], ["Ga", 0.3333, 0.5, 0.4516], ["Ga", 0.5, 0.8333, 0.4516], ["Ga", 0.5, 0.3333, 0.4516], ["Ga", 0.6667, 0.6667, 0.4516], ["Ga", 0.8333, 1.0, 0.4516], ["Ga", 0.6667, 0.1667, 0.4516], ["Ga", 0.8333, 0.5, 0.4516], ["Ga", 0.0, 0.8333, 0.4516], ["Ga", 1.0, 0.3333, 0.4516], ["N", 0.0, 0.5, 0.4373], ["N", 0.1667, 0.8333, 0.4373], ["N", 0.0, 0.0, 0.4373], ["N", 0.1667, 0.3333, 0.4373], ["N", 0.3333, 0.6667, 0.4373], ["N", 0.3333, 0.1667, 0.4373], ["N", 0.5, 0.5, 0.4373], ["N", 0.6667, 0.8333, 0.4373], ["N", 0.5, 0.0, 0.4373], ["N", 0.6667, 0.3333, 0.4373], ["N", 0.8333, 0.6667, 0.4373], ["N", 0.8333, 0.1667, 0.4373], ["Ga", 0.0, 0.5, 0.3937], ["Ga", 0.1667, 0.8333, 0.3937], ["Ga", 0.0, 0.0, 0.3937], ["Ga", 0.1667, 0.3333, 0.3937], ["Ga", 0.3333, 0.6667, 0.3937], ["Ga", 0.3333, 0.1667, 0.3937], ["Ga", 0.5, 0.5, 0.3937], ["Ga", 0.6667, 0.8333, 0.3937], ["Ga", 0.5, 0.0, 0.3937], ["Ga", 0.6667, 0.3333, 0.3937], ["Ga", 0.8333, 0.6667, 0.3937], ["Ga", 0.8333, 0.1667, 0.3937], ["N", 0.1667, 0.6667, 0.3795], ["N", 0.3333, 1.0, 0.3795], ["N", 0.1667, 0.1667, 0.3795], ["N", 0.3333, 0.5, 0.3795], ["N", 0.5, 0.8333, 0.3795], ["N", 0.5, 0.3333, 0.3795], ["N", 0.6667, 0.6667, 0.3795], ["N", 0.8333, 1.0, 0.3795], ["N", 0.6667, 0.1667, 0.3795], ["N", 0.8333, 0.5, 0.3795], ["N", 0.0, 0.8333, 0.3795], ["N", 1.0, 0.3333, 0.3795], ["H", 0.3333, 1.0, 0.3567], ["H", 0.1667, 0.1667, 0.3567], ["H", 0.3333, 0.5, 0.3567], ["H", 0.5, 0.8333, 0.3567], ["H", 0.6667, 0.6667, 0.3567], ["H", 0.6667, 0.1667, 0.3567], ["H", 0.8333, 0.5, 0.3567], ["H", 0.0, 0.8333, 0.3567], ["H", 1.0, 0.3333, 0.3567], ["Ga", 0.997, 0.4992, 0.0022], ["Ga", 0.1609, 0.83, 0.9982], ["Ga", 0.0005, 0.9981, 0.9987], ["Ga", 0.1597, 0.3323, 0.0005], ["Ga", 0.3308, 0.6652, 0.9994], ["Ga", 0.3315, 0.1678, 0.9964], ["Ga", 0.491, 0.4974, 1.0], ["Ga", 0.6635, 0.8327, 0.0076], ["Ga", 0.4921, 0.9968, 0.0008], ["Ga", 0.6628, 0.3326, 0.0002], ["Ga", 0.8281, 0.662, 0.0004], ["Ga", 0.8272, 0.1675, 0.0015], ["N", 0.1664, 0.6682, 0.014], ["N", 0.3256, 0.9983, 0.0134], ["N", 0.1651, 0.1678, 0.0133], ["N", 0.3272, 0.4987, 0.0147], ["N", 0.4962, 0.8318, 0.0151], ["N", 0.4956, 0.3334, 0.0139], ["N", 0.6601, 0.6634, 0.0142], ["N", 0.8327, 0.0001, 0.0135], ["N", 0.6588, 0.1633, 0.015], ["N", 0.8284, 0.4961, 0.0154], ["N", 0.9957, 0.8299, 0.0141], ["N", 0.9949, 0.3309, 0.0156], ["Ga", 0.167, 0.6678, 0.0576], ["Ga", 0.3314, 0.0002, 0.0571], ["Ga", 0.1676, 0.1672, 0.057], ["Ga", 0.3325, 0.4997, 0.0579], ["Ga", 0.4978, 0.8331, 0.0589], ["Ga", 0.4989, 0.3325, 0.0573], ["Ga", 0.6659, 0.6642, 0.0586], ["Ga", 0.8358, 0.0019, 0.0584], ["Ga", 0.6655, 0.1666, 0.0581], ["Ga", 0.8324, 0.4989, 0.0583], ["Ga", 0.0003, 0.833, 0.0574], ["Ga", 0.0002, 0.3335, 0.0585], ["N", 0.0, 0.5, 0.0721], ["N", 0.1667, 0.8333, 0.0721], ["N", 0.0, 0.0, 0.0721], ["N", 0.1667, 0.3333, 0.0721], ["N", 0.3333, 0.6667, 0.0721], ["N", 0.3333, 0.1667, 0.0721], ["N", 0.5, 0.5, 0.0721], ["N", 0.6667, 0.8333, 0.0721], ["N", 0.5, 0.0, 0.0721], ["N", 0.6667, 0.3333, 0.0721], ["N", 0.8333, 0.6667, 0.0721], ["N", 0.8333, 0.1667, 0.0721], ["Ga", 0.0, 0.5, 0.1157], ["Ga", 0.1667, 0.8333, 0.1157], ["Ga", 0.0, 0.0, 0.1157], ["Ga", 0.1667, 0.3333, 0.1157], ["Ga", 0.3333, 0.6667, 0.1157], ["Ga", 0.3333, 0.1667, 0.1157], ["Ga", 0.5, 0.5, 0.1157], ["Ga", 0.6667, 0.8333, 0.1157], ["Ga", 0.5, 0.0, 0.1157], ["Ga", 0.6667, 0.3333, 0.1157], ["Ga", 0.8333, 0.6667, 0.1157], ["Ga", 0.8333, 0.1667, 0.1157], ["N", 0.1667, 0.6667, 0.13], ["N", 0.3333, 1.0, 0.13], ["N", 0.1667, 0.1667, 0.13], ["N", 0.3333, 0.5, 0.13], ["N", 0.5, 0.8333, 0.13], ["N", 0.5, 0.3333, 0.13], ["N", 0.6667, 0.6667, 0.13], ["N", 0.8333, 1.0, 0.13], ["N", 0.6667, 0.1667, 0.13], ["N", 0.8333, 0.5, 0.13], ["N", 0.0, 0.8333, 0.13], ["N", 1.0, 0.3333, 0.13], ["Ga", 0.1667, 0.6667, 0.1736], ["Ga", 0.3333, 1.0, 0.1736], ["Ga", 0.1667, 0.1667, 0.1736], ["Ga", 0.3333, 0.5, 0.1736], ["Ga", 0.5, 0.8333, 0.1736], ["Ga", 0.5, 0.3333, 0.1736], ["Ga", 0.6667, 0.6667, 0.1736], ["Ga", 0.8333, 1.0, 0.1736], ["Ga", 0.6667, 0.1667, 0.1736], ["Ga", 0.8333, 0.5, 0.1736], ["Ga", 0.0, 0.8333, 0.1736], ["Ga", 1.0, 0.3333, 0.1736], ["N", 0.0, 0.5, 0.1879], ["N", 0.1667, 0.8333, 0.1879], ["N", 0.0, 0.0, 0.1879], ["N", 0.1667, 0.3333, 0.1879], ["N", 0.3333, 0.6667, 0.1879], ["N", 0.3333, 0.1667, 0.1879], ["N", 0.5, 0.5, 0.1879], ["N", 0.6667, 0.8333, 0.1879], ["N", 0.5, 0.0, 0.1879], ["N", 0.6667, 0.3333, 0.1879], ["N", 0.8333, 0.6667, 0.1879], ["N", 0.8333, 0.1667, 0.1879], ["Ga", 0.0, 0.5, 0.2315], ["Ga", 0.1667, 0.8333, 0.2315], ["Ga", 0.0, 0.0, 0.2315], ["Ga", 0.1667, 0.3333, 0.2315], ["Ga", 0.3333, 0.6667, 0.2315], ["Ga", 0.3333, 0.1667, 0.2315], ["Ga", 0.5, 0.5, 0.2315], ["Ga", 0.6667, 0.8333, 0.2315], ["Ga", 0.5, 0.0, 0.2315], ["Ga", 0.6667, 0.3333, 0.2315], ["Ga", 0.8333, 0.6667, 0.2315], ["Ga", 0.8333, 0.1667, 0.2315], ["N", 0.1667, 0.6667, 0.2458], ["N", 0.3333, 1.0, 0.2458], ["N", 0.1667, 0.1667, 0.2458], ["N", 0.3333, 0.5, 0.2458], ["N", 0.5, 0.8333, 0.2458], ["N", 0.5, 0.3333, 0.2458], ["N", 0.6667, 0.6667, 0.2458], ["N", 0.8333, 1.0, 0.2458], ["N", 0.6667, 0.1667, 0.2458], ["N", 0.8333, 0.5, 0.2458], ["N", 0.0, 0.8333, 0.2458], ["N", 1.0, 0.3333, 0.2458], ["H", 0.3333, 1.0, 0.2685], ["H", 0.1667, 0.1667, 0.2685], ["H", 0.3333, 0.5, 0.2685], ["H", 0.5, 0.8333, 0.2685], ["H", 0.6667, 0.6667, 0.2685], ["H", 0.6667, 0.1667, 0.2685], ["H", 0.8333, 0.5, 0.2685], ["H", 0.0, 0.8333, 0.2685], ["H", 1.0, 0.3333, 0.2685], ["Hf", 0.159, 0.1963, 0.6909], ["Sc", 0.957, 0.2479, 0.7489], ["Sc", 0.6755, 0.7862, 0.8104], ["O", 0.3633, 0.6652, 0.7273], ["Hf", 0.5013, 0.3477, 0.9338], ["O", 0.9491, 0.4086, 0.8521], ["Sc", 0.6517, 0.2758, 0.7501], ["Hf", 0.0604, 0.8497, 0.8707], ["Hf", 0.3239, 0.2982, 0.762], ["O", 0.9697, 0.437, 0.7626], ["O", 0.4848, 0.9748, 0.9601], ["O", 0.9838, 0.6253, 0.8089], ["O", 0.8043, 0.1257, 0.6667], ["O", 0.7091, 0.9755, 0.8286], ["O", 0.5315, 0.9748, 0.9034], ["O", 0.6943, 0.8411, 0.8919], ["Sc", 0.6723, 0.1904, 0.6846], ["O", 0.101, 0.0305, 0.8941], ["O", 0.5865, 0.5825, 0.7201], ["O", 0.8164, 0.1844, 0.961], ["O", 0.2656, 0.9256, 0.9011], ["O", 0.6728, 0.8063, 0.664], ["O", 0.3037, 0.1679, 0.6663], ["O", 0.0253, 0.5365, 0.6716], ["Sc", 0.9418, 0.471, 0.7129], ["O", 0.6766, 0.3598, 0.6668], ["Hf", 0.9375, 0.0854, 0.819], ["O", 0.7399, 0.6375, 0.788], ["Sc", 0.4606, 0.4078, 0.8663], ["O", 0.846, 0.8384, 0.7203], ["N", 0.8781, 0.9263, 0.7882], ["O", 0.2595, 0.4257, 0.8532], ["O", 0.4579, 0.4806, 0.9586], ["Sc", 0.2281, 0.7099, 0.6914], ["Hf", 0.9461, 0.7882, 0.8052], ["O", 0.3153, 0.4682, 0.7751], ["Hf", 0.3692, 0.5563, 0.8175], ["O", 0.6659, 0.4281, 0.8516], ["Sc", 0.506, 0.6682, 0.6918], ["O", 0.8894, 0.2147, 0.7978], ["O", 0.1533, 0.8205, 0.9551], ["Hf", 0.633, 0.1066, 0.8117], ["N", 0.56, 0.6041, 0.8386], ["Hf", 0.9933, 0.9813, 0.7478], ["O", 0.1613, 0.3314, 0.665], ["O", 0.9331, 0.1259, 0.8636], ["O", 0.7674, 0.481, 0.7255], ["Hf", 0.3533, 0.0331, 0.6896], ["O", 0.9066, 0.4703, 0.9092], ["O", 0.5393, 0.3724, 0.7638], ["Hf", 0.6189, 0.445, 0.8068], ["Hf", 0.1617, 0.535, 0.8709], ["Hf", 0.7688, 0.3512, 0.8769], ["N", 0.7085, 0.3181, 0.7995], ["Hf", 0.2994, 0.4884, 0.9331], ["O", 0.3628, 0.1884, 0.8634], ["Hf", 0.4888, 0.8576, 0.7482], ["O", 0.4073, 0.3368, 0.8134], ["O", 0.2823, 0.7859, 0.7776], ["N", 0.339, 0.1697, 0.9539], ["O", 0.3496, 0.6684, 0.9587], ["O", 0.5824, 0.0552, 0.7685], ["Hf", 0.2939, 0.1101, 0.8218], ["N", 0.5019, 0.0352, 0.6656], ["Hf", 0.8061, 0.9644, 0.69], ["Hf", 0.229, 0.9121, 0.7529], ["O", 0.1062, 0.3716, 0.9028], ["O", 0.6306, 0.8922, 0.7175], ["Sc", 0.7301, 0.0249, 0.878], ["O", 0.6391, 0.3136, 0.9592], ["Sc", 0.1376, 0.2153, 0.8759], ["O", 0.1146, 0.6928, 0.8641], ["O", 0.1997, 0.8518, 0.6678], ["O", 0.0194, 0.8143, 0.7607], ["Sc", 0.6307, 0.1383, 0.9364], ["O", 0.6645, 0.1599, 0.8569], ["N", 0.8758, 0.8074, 0.8458], ["O", 0.3295, 0.689, 0.8428], ["O", 0.0233, 0.9953, 0.9589], ["O", 0.9949, 0.5033, 0.9613], ["N", 0.1474, 0.8973, 0.8252], ["O", 0.5724, 0.2453, 0.9039], ["O", 0.3049, 0.0986, 0.7759], ["Sc", 0.4526, 0.0703, 0.8764], ["O", 0.9664, 0.1121, 0.7179], ["Sc", 0.9507, 0.6403, 0.937], ["O", 0.1076, 0.6504, 0.7285], ["Hf", 0.1744, 0.0062, 0.9346], ["O", 0.7981, 0.2525, 0.7238], ["O", 0.5968, 0.5136, 0.9007], ["Hf", 0.9579, 0.3411, 0.9344], ["O", 0.507, 0.7462, 0.7875], ["O", 0.9953, 0.0188, 0.6669], ["O", 0.8102, 0.6359, 0.9609], ["O", 0.5232, 0.206, 0.7136], ["O", 0.1716, 0.0225, 0.7224], ["Hf", 0.9269, 0.4198, 0.8061], ["Hf", 0.7254, 0.6966, 0.8782], ["O", 0.3559, 0.6735, 0.666], ["Sc", 0.7603, 0.647, 0.7404], ["O", 0.9109, 0.7284, 0.9002], ["Hf", 0.2002, 0.7393, 0.8201], ["O", 0.1406, 0.3596, 0.9594], ["O", 0.1576, 0.5336, 0.8045], ["O", 0.1093, 0.3984, 0.726], ["O", 0.3313, 0.3138, 0.7183], ["O", 0.7973, 0.2053, 0.906], ["O", 0.4348, 0.0305, 0.8281], ["N", 0.3564, 0.9043, 0.7225], ["O", 0.2876, 0.6348, 0.9055], ["Hf", 0.194, 0.5559, 0.7554], ["O", 0.1021, 0.1825, 0.7678], ["Sc", 0.5467, 0.4031, 0.6981], ["Sc", 0.3603, 0.8299, 0.9281], ["O", 0.1344, 0.1463, 0.8318], ["O", 0.5008, 0.5044, 0.6667], ["O", 0.335, 0.3518, 0.9063]]}, "structure_after_r2scan": {"lattice_angstrom": [[9.567, 5.524, 0.0], [-9.567, 5.524, 0.0], [0.0, 0.0, 44.876]], "sites_fractional": [["Ga", 0.0075, 0.5053, 0.6301], ["Ga", 0.1747, 0.8368, 0.6267], ["Ga", 0.0037, 0.0052, 0.6259], ["Ga", 0.1682, 0.3369, 0.6247], ["Ga", 0.3398, 0.6691, 0.6251], ["Ga", 0.3322, 0.1684, 0.6249], ["Ga", 0.4984, 0.498, 0.6255], ["Ga", 0.6678, 0.8319, 0.6235], ["Ga", 0.5034, 0.0046, 0.6255], ["Ga", 0.6683, 0.3368, 0.6255], ["Ga", 0.8351, 0.6681, 0.6185], ["Ga", 0.8341, 0.1636, 0.6256], ["N", 0.1702, 0.6683, 0.6121], ["N", 0.3339, 0.003, 0.6104], ["N", 0.1671, 0.1687, 0.6103], ["N", 0.3356, 0.5016, 0.6103], ["N", 0.5042, 0.8371, 0.6105], ["N", 0.5007, 0.3335, 0.6111], ["N", 0.6664, 0.6637, 0.6098], ["N", 0.8357, 0.9989, 0.6104], ["N", 0.6726, 0.1725, 0.6107], ["N", 0.8402, 0.503, 0.6119], ["N", 0.0047, 0.8363, 0.6125], ["N", 0.9989, 0.3363, 0.6125], ["Ga", 0.1667, 0.6664, 0.5684], ["Ga", 0.3336, 0.0006, 0.5676], ["Ga", 0.167, 0.1673, 0.5674], ["Ga", 0.3334, 0.5002, 0.5674], ["Ga", 0.4999, 0.8342, 0.5674], ["Ga", 0.4998, 0.333, 0.5677], ["Ga", 0.6649, 0.6659, 0.5664], ["Ga", 0.8339, 0.0005, 0.5674], ["Ga", 0.6674, 0.1671, 0.5677], ["Ga", 0.8348, 0.4983, 0.5675], ["Ga", 0.0029, 0.836, 0.5674], ["Ga", 0.9994, 0.3341, 0.5685], ["N", 0.0, 0.5, 0.5531], ["N", 0.1667, 0.8333, 0.5531], ["N", 0.0, 0.0, 0.5531], ["N", 0.1667, 0.3333, 0.5531], ["N", 0.3333, 0.6667, 0.5531], ["N", 0.3333, 0.1667, 0.5531], ["N", 0.5, 0.5, 0.5531], ["N", 0.6667, 0.8333, 0.5531], ["N", 0.5, 0.0, 0.5531], ["N", 0.6667, 0.3333, 0.5531], ["N", 0.8333, 0.6667, 0.5531], ["N", 0.8333, 0.1667, 0.5531], ["Ga", 0.0, 0.5, 0.5095], ["Ga", 0.1667, 0.8333, 0.5095], ["Ga", 0.0, 0.0, 0.5095], ["Ga", 0.1667, 0.3333, 0.5095], ["Ga", 0.3333, 0.6667, 0.5095], ["Ga", 0.3333, 0.1667, 0.5095], ["Ga", 0.5, 0.5, 0.5095], ["Ga", 0.6667, 0.8333, 0.5095], ["Ga", 0.5, 0.0, 0.5095], ["Ga", 0.6667, 0.3333, 0.5095], ["Ga", 0.8333, 0.6667, 0.5095], ["Ga", 0.8333, 0.1667, 0.5095], ["N", 0.1667, 0.6667, 0.4952], ["N", 0.3333, 1.0, 0.4952], ["N", 0.1667, 0.1667, 0.4952], ["N", 0.3333, 0.5, 0.4952], ["N", 0.5, 0.8333, 0.4952], ["N", 0.5, 0.3333, 0.4952], ["N", 0.6667, 0.6667, 0.4952], ["N", 0.8333, 1.0, 0.4952], ["N", 0.6667, 0.1667, 0.4952], ["N", 0.8333, 0.5, 0.4952], ["N", 0.0, 0.8333, 0.4952], ["N", 1.0, 0.3333, 0.4952], ["Ga", 0.1667, 0.6667, 0.4516], ["Ga", 0.3333, 1.0, 0.4516], ["Ga", 0.1667, 0.1667, 0.4516], ["Ga", 0.3333, 0.5, 0.4516], ["Ga", 0.5, 0.8333, 0.4516], ["Ga", 0.5, 0.3333, 0.4516], ["Ga", 0.6667, 0.6667, 0.4516], ["Ga", 0.8333, 1.0, 0.4516], ["Ga", 0.6667, 0.1667, 0.4516], ["Ga", 0.8333, 0.5, 0.4516], ["Ga", 0.0, 0.8333, 0.4516], ["Ga", 1.0, 0.3333, 0.4516], ["N", 0.0, 0.5, 0.4373], ["N", 0.1667, 0.8333, 0.4373], ["N", 0.0, 0.0, 0.4373], ["N", 0.1667, 0.3333, 0.4373], ["N", 0.3333, 0.6667, 0.4373], ["N", 0.3333, 0.1667, 0.4373], ["N", 0.5, 0.5, 0.4373], ["N", 0.6667, 0.8333, 0.4373], ["N", 0.5, 0.0, 0.4373], ["N", 0.6667, 0.3333, 0.4373], ["N", 0.8333, 0.6667, 0.4373], ["N", 0.8333, 0.1667, 0.4373], ["Ga", 0.0, 0.5, 0.3937], ["Ga", 0.1667, 0.8333, 0.3937], ["Ga", 0.0, 0.0, 0.3937], ["Ga", 0.1667, 0.3333, 0.3937], ["Ga", 0.3333, 0.6667, 0.3937], ["Ga", 0.3333, 0.1667, 0.3937], ["Ga", 0.5, 0.5, 0.3937], ["Ga", 0.6667, 0.8333, 0.3937], ["Ga", 0.5, 0.0, 0.3937], ["Ga", 0.6667, 0.3333, 0.3937], ["Ga", 0.8333, 0.6667, 0.3937], ["Ga", 0.8333, 0.1667, 0.3937], ["N", 0.1667, 0.6667, 0.3795], ["N", 0.3333, 1.0, 0.3795], ["N", 0.1667, 0.1667, 0.3795], ["N", 0.3333, 0.5, 0.3795], ["N", 0.5, 0.8333, 0.3795], ["N", 0.5, 0.3333, 0.3795], ["N", 0.6667, 0.6667, 0.3795], ["N", 0.8333, 1.0, 0.3795], ["N", 0.6667, 0.1667, 0.3795], ["N", 0.8333, 0.5, 0.3795], ["N", 0.0, 0.8333, 0.3795], ["N", 1.0, 0.3333, 0.3795], ["H", 0.3333, 1.0, 0.3567], ["H", 0.1667, 0.1667, 0.3567], ["H", 0.3333, 0.5, 0.3567], ["H", 0.5, 0.8333, 0.3567], ["H", 0.6667, 0.6667, 0.3567], ["H", 0.6667, 0.1667, 0.3567], ["H", 0.8333, 0.5, 0.3567], ["H", 0.0, 0.8333, 0.3567], ["H", 1.0, 0.3333, 0.3567], ["Ga", 0.9991, 0.4994, 0.0021], ["Ga", 0.1631, 0.8297, 0.998], ["Ga", 0.0032, 0.9981, 0.9982], ["Ga", 0.162, 0.3325, 0.0002], ["Ga", 0.333, 0.6651, 0.9991], ["Ga", 0.3339, 0.1678, 0.9958], ["Ga", 0.4934, 0.4973, 0.9997], ["Ga", 0.6653, 0.8328, 0.007], ["Ga", 0.4941, 0.9966, 0.0003], ["Ga", 0.6653, 0.3323, 0.0001], ["Ga", 0.83, 0.6619, 0.9997], ["Ga", 0.8298, 0.1676, 0.0014], ["N", 0.1686, 0.6682, 0.014], ["N", 0.3278, 0.9983, 0.0131], ["N", 0.1674, 0.168, 0.0131], ["N", 0.3296, 0.4986, 0.0145], ["N", 0.4981, 0.8317, 0.015], ["N", 0.4978, 0.3332, 0.0137], ["N", 0.6623, 0.6637, 0.014], ["N", 0.8351, 0.0, 0.0133], ["N", 0.661, 0.163, 0.0148], ["N", 0.8305, 0.4964, 0.0153], ["N", 0.9975, 0.8295, 0.0139], ["N", 0.9972, 0.3314, 0.0155], ["Ga", 0.1673, 0.6679, 0.0575], ["Ga", 0.3316, 0.0002, 0.0568], ["Ga", 0.1679, 0.1673, 0.0567], ["Ga", 0.3326, 0.4997, 0.0577], ["Ga", 0.4979, 0.8332, 0.0586], ["Ga", 0.499, 0.3323, 0.0571], ["Ga", 0.6661, 0.6642, 0.0583], ["Ga", 0.836, 0.0018, 0.0581], ["Ga", 0.6655, 0.1666, 0.0579], ["Ga", 0.8326, 0.499, 0.0581], ["Ga", 0.0004, 0.8329, 0.0572], ["Ga", 0.0004, 0.3336, 0.0583], ["N", 0.0, 0.5, 0.0721], ["N", 0.1667, 0.8333, 0.0721], ["N", 0.0, 0.0, 0.0721], ["N", 0.1667, 0.3333, 0.0721], ["N", 0.3333, 0.6667, 0.0721], ["N", 0.3333, 0.1667, 0.0721], ["N", 0.5, 0.5, 0.0721], ["N", 0.6667, 0.8333, 0.0721], ["N", 0.5, 0.0, 0.0721], ["N", 0.6667, 0.3333, 0.0721], ["N", 0.8333, 0.6667, 0.0721], ["N", 0.8333, 0.1667, 0.0721], ["Ga", 0.0, 0.5, 0.1157], ["Ga", 0.1667, 0.8333, 0.1157], ["Ga", 0.0, 0.0, 0.1157], ["Ga", 0.1667, 0.3333, 0.1157], ["Ga", 0.3333, 0.6667, 0.1157], ["Ga", 0.3333, 0.1667, 0.1157], ["Ga", 0.5, 0.5, 0.1157], ["Ga", 0.6667, 0.8333, 0.1157], ["Ga", 0.5, 0.0, 0.1157], ["Ga", 0.6667, 0.3333, 0.1157], ["Ga", 0.8333, 0.6667, 0.1157], ["Ga", 0.8333, 0.1667, 0.1157], ["N", 0.1667, 0.6667, 0.13], ["N", 0.3333, 1.0, 0.13], ["N", 0.1667, 0.1667, 0.13], ["N", 0.3333, 0.5, 0.13], ["N", 0.5, 0.8333, 0.13], ["N", 0.5, 0.3333, 0.13], ["N", 0.6667, 0.6667, 0.13], ["N", 0.8333, 1.0, 0.13], ["N", 0.6667, 0.1667, 0.13], ["N", 0.8333, 0.5, 0.13], ["N", 0.0, 0.8333, 0.13], ["N", 1.0, 0.3333, 0.13], ["Ga", 0.1667, 0.6667, 0.1736], ["Ga", 0.3333, 1.0, 0.1736], ["Ga", 0.1667, 0.1667, 0.1736], ["Ga", 0.3333, 0.5, 0.1736], ["Ga", 0.5, 0.8333, 0.1736], ["Ga", 0.5, 0.3333, 0.1736], ["Ga", 0.6667, 0.6667, 0.1736], ["Ga", 0.8333, 1.0, 0.1736], ["Ga", 0.6667, 0.1667, 0.1736], ["Ga", 0.8333, 0.5, 0.1736], ["Ga", 0.0, 0.8333, 0.1736], ["Ga", 1.0, 0.3333, 0.1736], ["N", 0.0, 0.5, 0.1879], ["N", 0.1667, 0.8333, 0.1879], ["N", 0.0, 0.0, 0.1879], ["N", 0.1667, 0.3333, 0.1879], ["N", 0.3333, 0.6667, 0.1879], ["N", 0.3333, 0.1667, 0.1879], ["N", 0.5, 0.5, 0.1879], ["N", 0.6667, 0.8333, 0.1879], ["N", 0.5, 0.0, 0.1879], ["N", 0.6667, 0.3333, 0.1879], ["N", 0.8333, 0.6667, 0.1879], ["N", 0.8333, 0.1667, 0.1879], ["Ga", 0.0, 0.5, 0.2315], ["Ga", 0.1667, 0.8333, 0.2315], ["Ga", 0.0, 0.0, 0.2315], ["Ga", 0.1667, 0.3333, 0.2315], ["Ga", 0.3333, 0.6667, 0.2315], ["Ga", 0.3333, 0.1667, 0.2315], ["Ga", 0.5, 0.5, 0.2315], ["Ga", 0.6667, 0.8333, 0.2315], ["Ga", 0.5, 0.0, 0.2315], ["Ga", 0.6667, 0.3333, 0.2315], ["Ga", 0.8333, 0.6667, 0.2315], ["Ga", 0.8333, 0.1667, 0.2315], ["N", 0.1667, 0.6667, 0.2458], ["N", 0.3333, 1.0, 0.2458], ["N", 0.1667, 0.1667, 0.2458], ["N", 0.3333, 0.5, 0.2458], ["N", 0.5, 0.8333, 0.2458], ["N", 0.5, 0.3333, 0.2458], ["N", 0.6667, 0.6667, 0.2458], ["N", 0.8333, 1.0, 0.2458], ["N", 0.6667, 0.1667, 0.2458], ["N", 0.8333, 0.5, 0.2458], ["N", 0.0, 0.8333, 0.2458], ["N", 1.0, 0.3333, 0.2458], ["H", 0.3333, 1.0, 0.2685], ["H", 0.1667, 0.1667, 0.2685], ["H", 0.3333, 0.5, 0.2685], ["H", 0.5, 0.8333, 0.2685], ["H", 0.6667, 0.6667, 0.2685], ["H", 0.6667, 0.1667, 0.2685], ["H", 0.8333, 0.5, 0.2685], ["H", 0.0, 0.8333, 0.2685], ["H", 1.0, 0.3333, 0.2685], ["Hf", 0.1649, 0.1994, 0.6917], ["Sc", 0.9632, 0.2451, 0.7492], ["Sc", 0.6847, 0.7853, 0.8102], ["O", 0.3707, 0.6641, 0.7267], ["Hf", 0.5108, 0.3496, 0.9336], ["O", 0.959, 0.409, 0.8516], ["Sc", 0.6584, 0.2753, 0.7501], ["Hf", 0.0714, 0.8496, 0.8704], ["Hf", 0.3338, 0.2985, 0.762], ["O", 0.9785, 0.4344, 0.7622], ["O", 0.491, 0.9749, 0.9598], ["O", 0.9951, 0.6249, 0.8079], ["O", 0.8075, 0.1236, 0.6664], ["O", 0.7196, 0.9753, 0.8284], ["O", 0.5425, 0.9743, 0.9032], ["O", 0.7064, 0.8411, 0.8913], ["Sc", 0.6767, 0.1886, 0.6849], ["O", 0.1125, 0.0313, 0.8938], ["O", 0.5944, 0.5807, 0.7189], ["O", 0.8229, 0.1848, 0.9609], ["O", 0.2766, 0.925, 0.9012], ["O", 0.6798, 0.805, 0.6638], ["O", 0.3105, 0.171, 0.6666], ["O", 0.03, 0.5354, 0.6711], ["Sc", 0.9482, 0.4681, 0.7129], ["O", 0.6801, 0.3575, 0.6664], ["Hf", 0.9475, 0.0843, 0.8186], ["O", 0.7496, 0.6364, 0.7877], ["Sc", 0.4693, 0.4069, 0.8662], ["O", 0.8527, 0.8362, 0.7199], ["N", 0.8865, 0.9246, 0.7877], ["O", 0.2687, 0.4236, 0.8529], ["O", 0.4653, 0.4815, 0.9584], ["Sc", 0.2338, 0.7095, 0.6913], ["Hf", 0.9555, 0.7863, 0.8049], ["O", 0.3254, 0.468, 0.7745], ["Hf", 0.3784, 0.5526, 0.8171], ["O", 0.6783, 0.4284, 0.8515], ["Sc", 0.5114, 0.6671, 0.6916], ["O", 0.8987, 0.2139, 0.7977], ["O", 0.1567, 0.8193, 0.9553], ["Hf", 0.6434, 0.1058, 0.8115], ["N", 0.5709, 0.6013, 0.838], ["Hf", 0.0005, 0.9787, 0.7475], ["O", 0.1642, 0.3292, 0.6648], ["O", 0.9434, 0.1272, 0.8633], ["O", 0.7758, 0.4796, 0.7254], ["Hf", 0.3575, 0.0321, 0.6898], ["O", 0.9168, 0.4715, 0.9089], ["O", 0.5499, 0.3766, 0.7636], ["Hf", 0.6274, 0.4457, 0.807], ["Hf", 0.1717, 0.535, 0.8705], ["Hf", 0.7793, 0.3509, 0.8767], ["N", 0.7166, 0.3169, 0.799], ["Hf", 0.3062, 0.4873, 0.9327], ["O", 0.3747, 0.1887, 0.8631], ["Hf", 0.4957, 0.8556, 0.7482], ["O", 0.4155, 0.3374, 0.8134], ["O", 0.2928, 0.786, 0.777], ["N", 0.3437, 0.17, 0.9534], ["O", 0.3529, 0.6667, 0.9586], ["O", 0.5896, 0.0538, 0.7684], ["Hf", 0.3046, 0.1097, 0.8217], ["N", 0.5059, 0.0346, 0.6655], ["Hf", 0.8122, 0.9629, 0.6901], ["Hf", 0.2405, 0.9151, 0.7534], ["O", 0.1151, 0.373, 0.9028], ["O", 0.6364, 0.8921, 0.7171], ["Sc", 0.7413, 0.0253, 0.8777], ["O", 0.6451, 0.3128, 0.9592], ["Sc", 0.1465, 0.215, 0.8755], ["O", 0.1258, 0.6933, 0.8636], ["O", 0.2043, 0.8515, 0.6675], ["O", 0.0312, 0.8159, 0.7606], ["Sc", 0.6389, 0.1381, 0.9362], ["O", 0.6742, 0.1597, 0.8567], ["N", 0.887, 0.8078, 0.8455], ["O", 0.3382, 0.6853, 0.8421], ["O", 0.0277, 0.9934, 0.9586], ["O", 0.9998, 0.5032, 0.9614], ["N", 0.1574, 0.8965, 0.8247], ["O", 0.5816, 0.2447, 0.9039], ["O", 0.3201, 0.103, 0.776], ["Sc", 0.4629, 0.0701, 0.8763], ["O", 0.9711, 0.1101, 0.7179], ["Sc", 0.9576, 0.6401, 0.9369], ["O", 0.1144, 0.6444, 0.7281], ["Hf", 0.1801, 0.0048, 0.9345], ["O", 0.8043, 0.2504, 0.7238], ["O", 0.6064, 0.5121, 0.9006], ["Hf", 0.9657, 0.3419, 0.9343], ["O", 0.5163, 0.7435, 0.787], ["O", 0.0017, 0.0197, 0.6669], ["O", 0.8136, 0.6346, 0.9603], ["O", 0.5288, 0.2053, 0.7134], ["O", 0.1814, 0.0238, 0.7225], ["Hf", 0.9359, 0.4192, 0.8058], ["Hf", 0.7366, 0.6963, 0.878], ["O", 0.3619, 0.6745, 0.6656], ["Sc", 0.765, 0.6437, 0.7403], ["O", 0.922, 0.7291, 0.9], ["Hf", 0.2112, 0.7388, 0.8196], ["O", 0.1462, 0.3583, 0.9591], ["O", 0.1678, 0.5326, 0.8038], ["O", 0.1173, 0.3936, 0.7258], ["O", 0.3401, 0.3148, 0.7183], ["O", 0.807, 0.2059, 0.9059], ["O", 0.4449, 0.0293, 0.8279], ["N", 0.362, 0.9026, 0.7222], ["O", 0.3012, 0.6351, 0.9046], ["Hf", 0.2024, 0.5528, 0.7551], ["O", 0.1111, 0.1809, 0.7671], ["Sc", 0.5483, 0.3996, 0.6975], ["Sc", 0.3705, 0.8293, 0.9274], ["O", 0.1441, 0.1445, 0.8316], ["O", 0.5032, 0.5026, 0.6661], ["O", 0.344, 0.3516, 0.9061]]}, "definitions": "The barrier for holes is the channel's valence edge less the insulator's, and that for electrons is the insulator's conduction edge less the channel's. By our own rule, the glass's valence edge passes over one filled level for every 20 anions, which in oxides usually puts it 0.2 to 0.7 eV under the highest, and with nitrogen can put it further. Its conduction edge passes over up to as many empty levels that are spread over fewer than ten atoms.", "run_times": ["r²SCAN and HSE06 on the channel's crystal (4 atoms): 11 s on 16 vCPUs (Intel Xeon).", "melt, quench and vibrations of the glass with PET-MAD, 6 runs (103 atoms): 2,194 to 2,253 s each on 4 vCPUs (AMD EPYC).", "r²SCAN relaxation of the glass in the DFT code, 6 runs (103 atoms): 205 to 877 s each on 16 vCPUs (AMD EPYC, Intel Xeon).", "levels of the glass in the DFT code, once with HSE06 and twice with dielectric-dependent PBE0, 6 runs (103 atoms): 494 to 737 s each on 16 vCPUs (AMD EPYC, Intel Xeon).", "melt and quench of the insulator on the channel with PET-MAD, 10 runs (285 atoms): 763 to 2,072 s each on 16 vCPUs (AMD EPYC, Intel Xeon).", "r²SCAN relaxation of the stack in the DFT code, 10 runs (375 atoms): 367 to 863 s each on 16 vCPUs (AMD EPYC, Intel Xeon)."]}